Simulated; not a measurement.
{"formula": "CsBi3Se5", "space_group": "Pnma", "property": "relaxed structure and ground state", "method": {"name": "revPBE+D3", "program": "dft", "in_general": "The crystal is relaxed with density functional theory in a plane-wave PAW code, using revPBE+D3, with spin. That is revPBE, a GGA functional, with the D3(BJ) correction for dispersion forces. DFT starts from a learned potential's guess (PET-MAD or PET-OMat) where that lies near the starting structure, and from the starting structure too where the guess goes far. A few collinear magnetic orders are tried wherever a moment survives, and the relaxation keeps the starting symmetry unless such an order lowers it. All this is at 0 K, for perfectly ordered crystals, without zero-point energy, spin–orbit coupling or a Hubbard U.", "caveats": ["Spin–orbit coupling, which is left out, may narrow or close this gap. In our tests on 266 insulators with bismuth, pooled over methods from PBE and r²SCAN to hybrids and G₀W₀, it took 0.45 eV off the gap in the median, and up to 1.7."]}, "structure": {"cell": {"a": 22.498, "b": 4.118, "c": 12.355}, "sites": [["Cs", "4c", 0.2122, 0.25, 0.0111], ["Bi", "4c", 0.0251, 0.25, 0.137], ["Bi", "4c", 0.1235, 0.25, 0.6964], ["Bi", "4c", 0.4265, 0.25, 0.9085], ["Se", "4c", 0.0634, 0.25, 0.915], ["Se", "4c", 0.1558, 0.25, 0.4708], ["Se", "4c", 0.2988, 0.25, 0.2541], ["Se", "4c", 0.3864, 0.25, 0.6949], ["Se", "4c", 0.479, 0.25, 0.1389]], "relaxed_in": "revPBE+D3", "starting_structure": "a measured one from the Crystallography Open Database", "before_relaxation": {"space_group": "Pnma", "cell": {"a": 22.74, "b": 4.171, "c": 12.472}, "sites": [["Cs", "4c", 0.212, 0.25, 0.0115], ["Bi", "4c", 0.0238, 0.25, 0.1366], ["Bi", "4c", 0.1237, 0.25, 0.6937], ["Bi", "4c", 0.4255, 0.25, 0.9062], ["Se", "4c", 0.0633, 0.25, 0.9154], ["Se", "4c", 0.1561, 0.25, 0.4714], ["Se", "4c", 0.3011, 0.25, 0.2526], ["Se", "4c", 0.388, 0.25, 0.6942], ["Se", "4c", 0.4808, 0.25, 0.139]]}}, "values": {"volume_Å3_per_atom": 31.79, "density_g_per_cm3": 6.7, "formation_energy_eV_per_atom": -0.589, "band_gap_eV": 1.06, "least_direct_gap_eV": 1.16, "magnetic_order": "none"}, "measured": ["Measured at an unlisted temperature: a = 22.740 Å, b = 4.171 Å and c = 12.472 Å (Kim et al., Chemical Communications, 2006; COD 7100873). The relaxed volume is 3.2% smaller. In the measured cell, the relaxed fractional coordinates put every atom within 0.06 Å of its measured place."], "notes_on_the_results": {"notes": ["Relaxed CsBi₃Se₅: space group Pnma, 36 atoms in the primitive cell, 31.79 Å³ per atom, 6.70 g/cm³", "Neighbours: Cs has 8 Se at 3.55 to 3.79 Å. Bi1 and Bi3 have 6 Se at 2.79 to 3.08 Å [BiSe₆ octahedron, uneven bonds, angles 85 to 93°]. Bi2 has 6 Se at 2.79 to 3.17 Å [BiSe₆ octahedron, uneven bonds, angles 81 to 95°]. Se1 has 4 Bi (1 at 2.88, 2 at 2.93 and 1 at 3.02 Å) and 1 Cs at 3.55 Å. Se2 and Se4 have 3 Bi at 2.79 to 2.95 Å and 2 Cs at 3.65 to 3.78 Å. Se3 has 2 Bi at 2.79 Å (95° apart) and 3 Cs (1 at 3.58 and 2 at 3.79 Å). Se5 has 6 Bi at 2.96 to 3.17 Å.", "Formation energy: −0.589 eV per atom, from bcc Cs (space group Im-3m), rhombohedral Bi (space group R-3m) and trigonal Se (space group P3_121).", "Magnetism: no moments survive from a start with parallel spins.", "Band gap (revPBE+D3): 1.06 eV, indirect, from a point near k = (0.01, 0.15, 0.23) to the zone-boundary point k = (0, 0, 0.5). At their nearest, the two edges' k-points lie 0.27 Å⁻¹ apart. The least direct gap is 1.16 eV, at a point near k = (0, 0, 0.48). Spin–orbit coupling, which is left out, may narrow or close this gap. In our tests on 266 insulators with bismuth, pooled over methods from PBE and r²SCAN to hybrids and G₀W₀, it took 0.45 eV off the gap in the median, and up to 1.7. Here k is in the reciprocal axes of the conventional cell."]}, "run_times": {"this_calculation": ["The learned potential PET-MAD, first guess at the structure, which DFT may not use (36 atoms): 13 s on 4 vCPUs (AMD EPYC).", "revPBE+D3 single point (36 atoms, 10 k-points, spin-polarised): 82 s on 4 vCPUs (AMD EPYC).", "revPBE+D3 single point (36 atoms, 42 k-points): 18 s on 16 vCPUs (AMD EPYC).", "revPBE+D3 relaxation (36 atoms, 10 k-points, 7 steps): 25 s on 16 vCPUs (AMD EPYC).", "revPBE+D3 single point with band energies, 5 runs (36 atoms, 10 k-points): from 14 s (bands at 8 k-points) to 47 s (bands at 44 k-points) on 16 vCPUs (AMD EPYC), summing to 2.4 min.", "s-dftd3, D3 dispersion energies at several volumes (36 atoms): 1 s on 4 vCPUs (AMD EPYC).", "Together these used 55 vCPU-minutes."]}}